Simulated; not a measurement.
{"formula": "Sr4SnS5", "space_group": "I4", "property": "spin–orbit splittings at the band edges", "method": {"name": "r²SCAN with spin–orbit coupling", "program": "dft", "known_error": "In our tests on 11 semiconductors with no atom heavier than tellurium, r²SCAN's split-off energies were typically 5% under the measured ones (in Carrier and Wei, arXiv:cond-mat/0403409), while its gaps are usually too narrow, and its spin splittings have had only one test against measurement (Sakano et al., arXiv:1205.3005)."}, "notes": ["The bands, and so the gap, were made self-consistent with spin–orbit coupling, with no atom moved.", "Coordinates of k are in the reciprocal axes of the conventional cell.", "The remaining notes are on the crystal's structure and ground state.", "The gap in r²SCAN+rVV10 is typically 20 to 30% too narrow, by our tests."], "structure": {"cell": {"a": 9.461, "c": 6.015}, "sites": [["Sr", "8c", 0.1014, 0.2993, 0], ["Sn", "2a", 0, 0, 0.4887], ["S", "2a", 0, 0, 0.0578], ["S", "8c", 0.0999, 0.3, 0.4983]], "relaxed_in": "r²SCAN+rVV10", "starting_structure": "a calculated one from the Alexandria database"}, "values": {"r²SCAN_gap_without_the_coupling_eV": 2.18, "r²SCAN_gap_with_the_coupling_eV": 2.18, "valence_top_at": "near k = (0.42, 0.42, 0.5)", "conduction_bottom_at": "zone-boundary point k = (1, 0, 0)", "valence_spin_splitting_meV": 2, "conduction_spin_splitting_meV": 0, "conduction_spin_splitting_coefficient_α_eV_Å": "under 0.05"}, "ground_state": {"method": "r²SCAN+rVV10", "program": "dft", "energy_above_hull_meV_per_atom": 24, "magnetic_order": "none"}, "notes_on_the_results": {"notes": ["Without the coupling, neither edge is a threefold level that lies clear of the other bands, so no split-off energy is given.", "Spins at the valence edge: the band's two branches lie 1.9 meV apart. The edge is a valley away from the k-points at which time reversal makes them meet, so it has no linear coefficient.", "Spins at the conduction edge: the band's two branches lie within 1 meV of each other. Near the zone-boundary point k = (1, 0, 0) they have no splitting that is linear in k, or one with a coefficient under 0.05 eV Å."]}, "run_times": {"this_property": ["r²SCAN single point, 2 runs (10 atoms): 9 s (32 k-points) and 15 s (160 k-points) on 4 vCPUs (AMD EPYC).", "r²SCAN single point with band energies, 2 runs (10 atoms, 32 k-points): 16 s (bands at 46 k-points) and 20 s (bands at 39 k-points) on 4 vCPUs (AMD EPYC).", "r²SCAN+SOC single point with band energies (10 atoms, 32 k-points, with a search for the band edges over many further k-points): 23 s on 16 vCPUs (AMD EPYC).", "Together these used 10 vCPU-minutes."]}}